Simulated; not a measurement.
{"formula": "MgFeBr4", "space_group": "C2/m", "property": "refractive index and optical absorption", "method": {"name": "r²SCAN+U+rVV10 by independent particles, moved to HSE06's gap, without excitons, local fields, phonons or spin–orbit coupling", "program": "dft", "known_error": "We have no test on magnets, and in our tests on 54 other crystals with direct gaps over 1.2 eV, it missed the refractive index measured below the gap by 3% on average."}, "notes": ["In a magnet one shift for all transitions is crude, and those within an ion's own shell, which colour many such crystals, are missing. Local fields would lower the index and the absorption most for light polarised perpendicular to its layers. In our tests on four layered semiconductors, that index less the one within the layers was 0.2 to 0.6 too high, so a large birefringence may be half the real one, and a small one many times too small or of the wrong sign.", "The onsets share the error of HSE06's gap. In our tests on 44 magnetic insulators of 3d metals, HSE06 missed the measured gap, mostly an edge of absorption, by 0.7 eV on average, and was usually too wide.", "Coordinates of k are in the reciprocal axes of the conventional cell.", "The remaining notes are on the crystal's structure and ground state.", "In our tests on five chlorides and bromides, the gap in r²SCAN with a U was up to 1.5 eV too narrow.", "r²SCAN+U+rVV10 can choose the wrong magnetic order, or give one to a crystal that really has none.", "With a U, an order of the d orbitals can distort a crystal far more than it really does."], "caution": "The crystal's structure or ground state is in some doubt; see the notes after the results.", "values": {"refractive_index_at_long_wavelengths": 1.92, "electronic_permittivity": 3.7, "refractive_index_at_589_nm": 1.97, "refractive_index_at_589_nm_by_polarisation": {"nearly perpendicular to the ab plane": 1.93, "at 3° from a": 1.98, "along b": 2.0}, "birefringence_at_long_wavelengths": 0.062, "birefringence_at_589_nm": 0.073, "abbe_number": 28, "onset_of_direct_absorption_at_1_per_μm_eV": 3.67, "onset_above_band_gap_eV": 0.44, "onset_of_direct_absorption_at_10_per_μm_eV": 4.98, "direct_absorption_at_589_nm_per_μm": 0, "efficiency_of_an_ideal_solar_cell_0.5_μm_thick_by_direct_absorption_percent": 1.2}, "structure": {"cell": {"a": 6.613, "b": 3.777, "c": 12.706, "beta": 100.27}, "sites": [["Mg", "2a", 0, 0, 0], ["Fe", "2d", 0, 0.5, 0.5], ["Br", "4i", 0.2059, 0, 0.6186], ["Br", "4i", 0.3744, 0, 0.1208]], "relaxed_in": "r²SCAN+U+rVV10 (U = 2.5 eV on Fe)", "starting_structure": "a calculated one, made by putting other elements into a structure from the Materials Project or the Crystallography Open Database and relaxing it with the learned potential PET-OMat"}, "ground_state": {"method": "r²SCAN+U+rVV10", "program": "dft", "energy_above_hull_meV_per_atom": 1, "magnetic_order": "ferromagnetic", "kind_of_order_is_decided_in_this_method": false}, "notes_on_the_results": {"notes": ["Every transition is moved up by 0.56 eV, which makes the least direct gap 3.29 eV, as in HSE06. The band gap in HSE06 is 3.22 eV, and without phonons nothing is absorbed between the two.", "The transition across r²SCAN+U+rVV10's least direct gap, at the zone-boundary point k = (1, 0, −0.5), is forbidden or nearly so: its Kane energy 2|p|²/m is under 0.01 eV. The first transition at that point whose mean Kane energy is 1 eV or more lies 1.71 eV higher.", "Direct absorption that is under 1 per μm, but can still matter in a thick piece, begins at the least direct gap of 3.29 eV.", "Some polarisation reaches 1 per μm at 3.33 eV, and at 4.03 eV all of them do, a spread of 0.70 eV. The first polarisation lies along b and the last along b, 0° apart. In between, the strongest absorption falls back to 1.3 per μm, at 3.66 eV.", "Up to 10 eV, the mean ε₂, smoothed by 0.1 eV, has a peak of 6.8 at 8.6 eV.", "The remaining notes are on the crystal's structure and ground state.", "The crystal's structure is within 0.1 Å of space group R-3m.", "The crystal's relaxation began in space group R-3m with 6 atoms in the primitive cell, and didn't keep that symmetry.", "The magnetic order is undecided, since the lowest states are too close to rank with confidence."]}, "run_times": {"this_property": ["HSE06 single point with band energies (6 atoms, 60 k-points, bands at 6 k-points, spin-polarised): 34 s on 16 vCPUs (AMD EPYC).", "r²SCAN+U+rVV10 single point with independent-particle optics (6 atoms, 240 k-points, 60-point k-mesh for the optics, 63 bands, k·p interpolation between the k-points, spin-polarised): 23 s on 16 vCPUs (AMD EPYC).", "r²SCAN+U+rVV10 single point with independent-particle optics (6 atoms, 240 k-points, 1 k-point for the optics, 18 empty bands, spin-polarised): 16 s on 16 vCPUs (AMD EPYC).", "Together these used 19 vCPU-minutes."]}}